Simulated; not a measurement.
{"formula": "Ga7AlSb8", "space_group": "F-43m", "property": "point defect", "of": {"defect": "interstitial Ga"}, "method": {"name": "r²SCAN+rVV10 supercell at one k-point, searched from several starting structures in PBEsol, corrected for its size, and set against HSE06's band edges, with the energies of the states that are stable or nearly so from a larger supercell of 128 atoms", "program": "VASP 6.6.1, with our DFT code for the band edges and the permittivity, and pydefect 0.10.1 for the correction", "known_error": "This sort of defect wasn't checked systematically, but donors' levels deeper than 0.1 eV were 0.4 eV from measured ones on average, and anion vacancies' 0.6 eV; formation energies were 0.5 eV off for Schottky and Frenkel pairs, nearly all in halides, and a like calculation of neutral oxygen vacancies was 0.8 eV off; those tests had no larger supercell."}, "notes": ["Charges from +3 to +1 were calculated, in a supercell of 64 atoms whose images lie 12.2 Å apart. There, at one mean-value k-point, away from Γ, VASP relaxed 21 defect structures with PBEsol, and then, with r²SCAN+rVV10, the best at each charge that the defect held. A relaxation stops, often at its first step in the second functional, once it is predicted to gain under 4 meV more in the first or 8 meV in the second, and that gain is counted. One that runs out of steps may have up to 50 meV left. The size correction (after Kumagai and Oba) uses a static permittivity of 15.6.", "Only its likeliest places were calculated, so a lower one may have been missed. Only the nearest neighbours are listed, so longer bonds may be left out.", "The remaining notes are on the crystal's structure and ground state.", "Without spin–orbit coupling, a narrow gap in r²SCAN+rVV10 of a compound of Sb, Te, Hg or Tl can be too wide as well as too narrow.", "With spin–orbit coupling a gap in r²SCAN+rVV10 is usually too narrow, so it needn't be nearer the real one than the gap without."], "caution": "Some of these results are doubtful; see the notes after them.", "values": {"host_band_gap_eV": 0.93, "stable_charges": [1, 0], "further_charges_may_be_stable": true, "transition_levels": [{"charges": "+1/0", "above_valence_band_eV": 0.92, "below_conduction_band_eV": 0.01, "kind": "shallow donor"}], "formation_energy_with_fermi_level_at_valence_band_top_eV": {"+1": 1.21, "0": 2.13}, "formation_energy_with_fermi_level_in_mid_gap_eV": 1.67, "growth_for_these_energies": {"favours_the_defect": "most", "chemical_potentials_from_elements_at_0_K_eV": {"Ga": 0.0}, "in_equilibrium_with": ["elemental Ga"]}, "opposite_growth": {"chemical_potentials_from_elements_at_0_K_eV": {"Ga": -0.41}, "in_equilibrium_with": ["elemental Sb", "solid GaSb from the Materials Project"], "adds_to_formation_energy_eV": 0.41}}, "structure": {"cell": {"a": 12.222}, "sites": [["Ga", "4a", 0, 0, 0], ["Ga", "24g", 0.0002, 0.25, 0.25], ["Al", "4b", 0.5, 0.5, 0.5], ["Sb", "16e", 0.3746, 0.3746, 0.3746], ["Sb", "16e", 0.875, 0.875, 0.875]], "relaxed_in": "r²SCAN+rVV10", "starting_structure": "an ordered model of a disordered alloy, made by putting other elements into a structure from the Materials Project or the Crystallography Open Database and relaxing it with the learned potential PET-OMat"}, "ground_state": {"method": "r²SCAN+rVV10", "program": "our DFT code", "energy_above_hull_meV_per_atom": 1, "magnetic_order": "none"}, "notes_on_the_results": {"notes": ["Aligned by the mean electrostatic potential, HSE06's valence-band top lies 0.15 eV below r²SCAN+rVV10's, and its conduction-band bottom 0.22 eV above r²SCAN+rVV10's, whose gap is 0.56 eV with the supercell's settings. These values leave out spin–orbit coupling, which narrows the ground state's gap by 0.21 eV. Unless it is said below, a deep level stays put while those edges move, so its depth changes by that edge's shift.", "With r²SCAN+rVV10, VASP also relaxed the states that are stable or nearly so in a larger supercell, of 128 atoms whose images lie 17.3 Å apart, and corrected them likewise. That changed their energies by −0.01 eV at +1. The results include those changes, while the structures and any other state's energy are the first cell's. Counting from the valence-band top, the first cell alone gave (+1/0) shallow, under 0.01 eV from the conduction-band bottom by a hydrogen-like model.", "The level (+1/0) is shallow: no supercell had that charge, and a hydrogen-like model with a calculated band mass of 0.11 free-electron masses binds it by under 0.01 eV.", "At a charge of +1, it has 1 Al at 2.74 Å, 3 Ga at 2.77 to 2.81 Å and 6 Sb at 3.05 to 3.13 Å.", "These energies put the crystal 1 meV per atom above its competing phases of other formulas, which is within the functional's error, so it is taken as level with them, which narrows the chemical potentials' range or fixes them.", "No run was made at a charge of 0, so a deeper state there isn't ruled out. No run was made at a negative charge, since the search stops where PBEsol shows no level of the defect's own for more electrons, so such a state isn't ruled out."]}, "run_times": {"this_property": ["Our DFT code, r²SCAN single point, 2 runs (16 atoms): 11 s (3×3×3 k-mesh) and 19 s (5×5×5 k-mesh) on 4 vCPUs (AMD EPYC).", "Our DFT code, r²SCAN single point with band energies (16 atoms, 4×4×4 k-mesh, bands at 32 k-points): 13 s on 16 vCPUs (AMD EPYC).", "Our DFT code, r²SCAN single point with band energies, 3 runs (16 atoms, 4×4×4 k-mesh): from 15 s (bands at 4 k-points) to 25 s (bands at 11 k-points) on 4 vCPUs (AMD EPYC), summing to 61 s.", "Our DFT code, HSE06 single point with band energies (16 atoms, 4×4×4 k-mesh, bands at 1 k-point): 1.8 min on 16 vCPUs (AMD EPYC).", "Our DFT code, r²SCAN DFPT Γ-point phonons, permittivity and Born charges with their ground state (16 atoms, 5×5×5 k-mesh, further k-points of its own for the field's response): 2.7 min on 16 vCPUs (AMD EPYC).", "pydefect, finite-size charge corrections, 23 runs: 2 to 3 s each on 4 vCPUs (Intel Xeon), summing to 58 s.", "Its runs, timed or not, include those on the perfect crystal, and any on an element, but not those behind its hull of competing phases."]}}